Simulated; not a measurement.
{"formula": "Pt6Si5", "space_group": "P2_1/m", "property": "relaxed structure and formation energy", "method": {"name": "r²SCAN", "program": "our DFT code", "known_error": "On alloys and other crystals with few anions or none in our tests, it missed measured formation enthalpies by 0.05 eV per atom and volumes by 1.5% on average."}, "notes": ["A learned potential took the relaxation's first steps, and DFT finished it. No distortion of lower symmetry was looked for, except any that an order of spins or orbitals brings, so the crystal may be unstable against one.", "The values with spin–orbit coupling rest on a further run, with no atom moved. All the others leave it out. In our tests on six compounds, our DFT code and VASP differed by 0.01 eV per atom on average in the coupling's effect on the formation energy.", "The hull is built from a list of measured and predicted phases of these elements, in the same method. Most of those were relaxed by a learned potential and then loosely by DFT, which in a few left the potential's cell as it was.", "In our tests the cohesive energies of 22 transition metals missed by 0.4 eV per atom on average, and a compound carries its elements' errors in proportion.", "The states at the Fermi level are averaged over about 0.1 eV.", "A label such as Pt1 counts that element's sites, in the structure's order.", "The formation energy is relative to fcc Pt and diamond Si.", "Our list of phases has no other structure of this formula, so none was compared."], "structure": {"cell": {"a": 6.191, "b": 3.519, "c": 15.474, "beta": 93.41}, "sites": [["Pt", "2e", 0.0074, 0.25, 0.2816], ["Pt", "2e", 0.1979, 0.25, 0.9987], ["Pt", "2e", 0.2808, 0.25, 0.8219], ["Pt", "2e", 0.3405, 0.25, 0.1737], ["Pt", "2e", 0.5288, 0.25, 0.577], ["Pt", "2e", 0.8515, 0.25, 0.4479], ["Si", "2e", 0.2216, 0.25, 0.4263], ["Si", "2e", 0.2318, 0.25, 0.665], ["Si", "2e", 0.5647, 0.25, 0.9357], ["Si", "2e", 0.6846, 0.25, 0.7206], ["Si", "2e", 0.9457, 0.25, 0.1198]], "relaxed_in": "r²SCAN", "before_relaxation": {"source": "a calculated one from the Materials Project", "space_group": "P2_1/m", "cell": {"a": 6.182, "b": 3.529, "c": 15.477, "beta": 93.42}, "sites": [["Pt", "2e", 0.0076, 0.25, 0.2818], ["Pt", "2e", 0.1978, 0.25, 0.9985], ["Pt", "2e", 0.2804, 0.25, 0.8217], ["Pt", "2e", 0.3408, 0.25, 0.1735], ["Pt", "2e", 0.528, 0.25, 0.5769], ["Pt", "2e", 0.8516, 0.25, 0.4483], ["Si", "2e", 0.2224, 0.25, 0.426], ["Si", "2e", 0.2306, 0.25, 0.6649], ["Si", "2e", 0.565, 0.25, 0.9356], ["Si", "2e", 0.6828, 0.25, 0.7209], ["Si", "2e", 0.9456, 0.25, 0.1198]]}}, "values": {"formation_energy_eV_per_atom": -0.713, "energy_above_hull_meV_per_atom": 0, "cohesive_energy_eV_per_atom": 5.93, "band_gap_eV": 0.0, "states_at_fermi_level_per_eV_per_atom": 0.12, "unenhanced_sommerfeld_coefficient_mJ_per_K2_per_mol_of_atoms": 0.28, "density_g_per_cm3": 12.94, "volume_Å3_per_atom": 15.3, "magnetic_order": "none", "formation_energy_with_spin_orbit_eV_per_atom": -0.685, "band_gap_with_spin_orbit_eV": 0.0, "states_at_fermi_level_with_spin_orbit_per_eV_per_atom": 0.12, "dimensions_of_bonding": 3, "is_polar": false, "nearest_neighbours_Å": {"Pt–Si": 2.34}, "neighbours": {"Pt1 and Pt2": "6 Si at 2.47 to 2.66 Å and 4 Pt at 2.73 to 3.02 Å", "Pt3": "5 Si (4 at 2.41 to 2.46 and 1 at 3.03 Å) and 5 Pt (1 at 2.81, 2 at 2.92 and 2 at 2.93 Å)", "Pt4": "5 Si (2 at 2.41, 2 at 2.53 and 1 at 2.54 Å) and 4 Pt (1 at 2.73, 1 at 2.80 and 2 at 2.93 Å)", "Pt5": "5 Si (4 at 2.34 to 2.37 and 1 at 2.92 Å) and 5 Pt (1 at 2.91, 2 at 2.95 and 2 at 2.97 Å)", "Pt6": "5 Si (1 at 2.34, 2 at 2.51 and 2 at 2.68 Å) and 6 Pt (1 at 2.80, 1 at 2.91 and 4 at 2.95 Å)", "Si1 and Si5": "7 Pt at 2.34 to 2.92 Å", "Si2": "6 Pt at 2.35 to 2.51 Å", "Si3": "6 Pt at 2.41 to 2.53 Å and 2 Si at 2.81 Å", "Si4": "6 Pt (5 at 2.37 to 2.60 and 1 at 3.03 Å) and 3 Si (1 at 2.88 and 2 at 2.96 Å)"}, "lowest_mixture_of_other_formulas": [{"formula": "PtSi", "space_group": "Pnma", "share_of_atoms": 0.727, "formation_energy_eV_per_atom": -0.69, "structure_is_from": "the Materials Project"}, {"formula": "Pt2Si", "space_group": "I4/mmm", "share_of_atoms": 0.273, "formation_energy_eV_per_atom": -0.769, "structure_is_from": "the Materials Project"}], "energy_above_that_mixture_meV_per_atom": -2}, "measured": ["Measured: density 13.373 g/cm³ (X-ray)."], "notes_on_the_results": {"notes": ["The relaxed crystal is itself among the listed phases, one from the Materials Project, and the Materials Project or the COD lists a sample in its space group.", "No lower state came from starting with parallel spins."]}, "run_times": {"relaxation_and_ground_state": ["Our DFT code, r²SCAN single point (22 atoms, 30 k-points, spin-polarised): 49 s on 4 vCPUs (AMD EPYC).", "Our DFT code, r²SCAN single point, 4 runs (22 atoms): from 7 s (100 k-points, light settings) to 35 s (100 k-points, spin-polarised, light settings) on 16 vCPUs (AMD EPYC), summing to 82 s.", "Our DFT code, r²SCAN relaxation (22 atoms, 120 k-points, 7 steps): 70 s on 16 vCPUs (AMD EPYC).", "Our DFT code, r²SCAN single point with band energies (22 atoms, 140 k-points, bands at 211 k-points): 53 s on 16 vCPUs (AMD EPYC).", "Our DFT code, r²SCAN single point with density of states (22 atoms, 70 k-points, 560-point k-mesh for the density of states): 25 s on 16 vCPUs (AMD EPYC).", "Our DFT code, r²SCAN+SOC single point with density of states (22 atoms, 70 k-points, 560-point k-mesh for the density of states): 12 min on 16 vCPUs (AMD EPYC).", "Together these used 4.4 vCPU-hours."]}}